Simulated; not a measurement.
{"formula": "Al5O3N3", "space_group": "Pmm2", "property": "lattice thermal conductivity", "of": {"temperature_K": 300}, "method": {"name": "the phonons' Boltzmann equation with three-phonon, four-phonon and isotope scattering, and wave-like tunnelling between branches, on forces from r²SCAN", "program": "The DFT code, phono3py 4.13 and FourPhonon 1.3, with our own scripts for the force constants", "known_error": "In our test of r²SCAN near 300 K on 44 crystals that are bonded in three dimensions, it lay typically 13% above single crystals' measured values and 50% above polycrystals', and one in ten was off by a factor of 2."}, "notes": ["The conductivity is a mean over directions, for the perfect lattice as it is at 0 K, whether or not that survives to this temperature.", "The force constants were fitted to the forces in 128 randomly displaced supercells, with Born charges found by perturbation theory with r²SCAN.", "The strongest bonds set the cubic forces' share, which says little of a loosely held atom.", "The carriers' medians are weighted by the heat that each mode carries, and that of the free path needn't be the product of the other two. These medians follow whichever modes still carry the heat, so more scattering can raise them.", "The carriers' speed along a direction is only its part that way, and the figures that name no direction are of the mean.", "Branches are counted from the lowest at each wavevector.", "The phonons' mesh has 825 wavevectors, and a listed mode's share of the heat is that of all its equivalent wavevectors together. The modes nearest Γ also stand for the longer waves that the mesh misses, so their shares, and those of the lowest frequencies, depend on the mesh.", "The grains' walls are taken to scatter every phonon. The values by axis within one grain include tunnelling.", "The crystal is taken as perfectly ordered, and any mixing of its elements on one kind of site, as in a solid solution, would usually lower the conductivity, and greatly if their masses differ widely.", "An element's sites are numbered in the order in which the structure lists them.", "Wavevectors q are in the reciprocal axes of the conventional cell.", "The remaining notes are on the crystal's structure and ground state.", "The gap in r²SCAN is typically 20 to 30% too narrow, by our tests."], "structure": {"cell": {"a": 3.059, "b": 9.286, "c": 4.369}, "sites": [["Al", "1a", 0, 0, 0], ["Al", "2g", 0, 0.3354, 0.0098], ["Al", "2h", 0.5, 0.1653, 0.5042], ["O", "1b", 0, 0.5, 0.8452], ["O", "2h", 0.5, 0.3075, 0.2291], ["N", "1c", 0.5, 0, 0.2529], ["N", "2g", 0, 0.1696, 0.7497]], "relaxed_in": "r²SCAN", "starting_structure": "a calculated one from the Alexandria database"}, "values": {"conductivity_W_per_m_K": 82, "conductivity_by_axis_W_per_m_K": {"a": 140, "b": 36, "c": 65}, "isotopically_pure_conductivity_W_per_m_K": 82, "conductivity_in_100_nm_grains_W_per_m_K": 37, "conductivity_by_axis_within_one_100_nm_grain_W_per_m_K": {"a": 69, "b": 16, "c": 27}, "frequency_below_which_heat_is_carried_in_100_nm_grains_cm-1": {"50%": 209, "90%": 406}, "percent_of_heat_by_the_lowest_three_branches_in_100_nm_grains": 44, "lattice_thermal_diffusivity_mm2_per_s": 36, "isochoric_heat_capacity_MJ_per_m3_K": 2.27, "heat_carriers": {"median_free_path_nm": 120, "median_speed_km_per_s": 4.8, "median_lifetime_ps": 23, "percent_of_heat_capacity_that_carries_half_the_heat": 2.6}, "heat_carriers_along_the_best_direction": {"median_speed_km_per_s": 4.6, "median_lifetime_ps": 20, "percent_of_heat_capacity_that_carries_half_the_heat": 2.4}, "heat_carriers_along_the_worst_direction": {"median_speed_km_per_s": 2.7, "median_lifetime_ps": 30, "percent_of_heat_capacity_that_carries_half_the_heat": 0.74}, "frequency_below_which_heat_is_carried_cm-1": {"50%": 146, "90%": 333}, "percent_of_heat_by_frequency_cm-1": {"0 to 50": 8, "50 to 100": 24, "100 to 150": 19, "150 to 200": 17, "200 to 250": 11, "250 to 300": 7, "300 to 350": 6, "350 to 400": 3, "400 to 450": 2, "over 450": 4}, "percent_of_heat_by_branch": {"1": 20, "2": 24, "3": 20, "4": 8, "5": 4, "6": 4, "7 to 33": 20}, "modes_that_carry_the_most_heat": [{"branch": 3, "at": "q = (1/15, 0, 0)", "equivalent_wavevectors": 2, "frequency_cm-1": 77, "speed_km_per_s": 10, "lifetime_ps": 110, "percent_of_heat": 2.3}, {"branch": 3, "at": "q = (1/15, 1/5, 1/11)", "equivalent_wavevectors": 8, "frequency_cm-1": 109, "speed_km_per_s": 9.3, "lifetime_ps": 43, "percent_of_heat": 2.2}, {"branch": 1, "at": "q = (1/15, 1/5, 0)", "equivalent_wavevectors": 4, "frequency_cm-1": 54, "speed_km_per_s": 6.0, "lifetime_ps": 150, "percent_of_heat": 1.8}, {"branch": 3, "at": "q = (1/15, 1/5, 0)", "equivalent_wavevectors": 4, "frequency_cm-1": 83, "speed_km_per_s": 9.3, "lifetime_ps": 61, "percent_of_heat": 1.8}, {"branch": 3, "at": "q = (0, 0, 1/11)", "equivalent_wavevectors": 2, "frequency_cm-1": 55, "speed_km_per_s": 7.9, "lifetime_ps": 150, "percent_of_heat": 1.7}, {"branch": 2, "at": "q = (1/15, 0, 0)", "equivalent_wavevectors": 2, "frequency_cm-1": 49, "speed_km_per_s": 6.8, "lifetime_ps": 160, "percent_of_heat": 1.5}, {"branch": 3, "at": "q = (1/15, 0, 1/11)", "equivalent_wavevectors": 4, "frequency_cm-1": 104, "speed_km_per_s": 9.8, "lifetime_ps": 47, "percent_of_heat": 1.5}, {"branch": 2, "at": "q = (0, 0, 1/11)", "equivalent_wavevectors": 2, "frequency_cm-1": 46, "speed_km_per_s": 6.5, "lifetime_ps": 180, "percent_of_heat": 1.4}], "heat_capacity_weighted_anharmonic_linewidth_percent_of_frequency": 0.31, "cubic_forces_at_classical_thermal_displacements_percent_of_harmonic": 13, "four_phonon_percent_of_heat_carrying_phonons_scattering": 5, "tunnelling_percent_of_conductivity": 0}, "ground_state": {"method": "r²SCAN", "program": "dft", "energy_above_hull_meV_per_atom": 117, "magnetic_order": "none"}, "notes_on_the_results": {"notes": ["The conductivity would be 6% higher without four-phonon scattering, and 6% lower in the relaxation-time approximation.", "Our own correction for the longest sound waves, which phono3py's mesh samples poorly, gives 10% of the conductivity.", "By the fitted force constants, the lowest optical mode at Γ is 118 cm⁻¹, moving the atoms mostly along a, with 65% of its kinetic energy on Al (45% on Al2 and 21% on Al3), 24% on O (24% on O2) and 11% on N (11% on N2); and the lowest mode of the waves that double the cell, at q = (0, 1/2, 0), is 40 cm⁻¹, moving the atoms mostly along a, with 65% of its kinetic energy on Al (28% on Al3 and 22% on Al2), 22% on N (14% on N2) and 12% on O (12% on O2). A mode can be low because its atoms are heavy, so these shares needn't show which atom is held most loosely.", "A separate calculation of its harmonic spectrum, by frozen waves, found no imaginary mode at its own wavevectors."]}, "run_times": {"this_property": ["Drawing of randomly displaced supercells: 2 s on 4 vCPUs (Intel Xeon).", "r²SCAN single point, 50 runs: from 5 s to 11 s (both of those: 55 atoms, 2×2×2 k-mesh) on 16 vCPUs, summing to 7.2 min.", "r²SCAN single point, 82 runs: from 7 s (33 atoms, 12 k-points) to 20 s (44 atoms, 12 k-points) on 4 vCPUs (AMD EPYC), summing to 19 min.", "r²SCAN DFPT permittivity and Born charges with their ground state (11 atoms, 72 k-points, further k-points of its own for the field's response): 30 s on 4 vCPUs (Intel Xeon Platinum 8124M).", "phono3py and FourPhonon, phonon Boltzmann transport with three-phonon scattering and randomly sampled four-phonon processes, after a fit of force constants to given forces (11 atoms, 825 three-phonon q-points): 3.4 min on 16 vCPUs (Intel Xeon).", "Together these used 4.1 vCPU-hours."]}}